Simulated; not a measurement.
{"formula": "Ca3ZnIn3Ge2", "space_group": "P-62m", "property": "plasma frequency and Fermi velocity", "method": {"name": "r²SCAN", "program": "The DFT code and BoltzTraP2 26.3.1", "known_error": "In our tests on 28 metals, its plasma frequencies missed the measured ones by 13% in the median and were mostly too high, most of all in the magnets Fe and FeSn, at 1.7 and 2.6 times the measured."}, "notes": ["BoltzTraP2 interpolated the bands from 96 irreducible k-points. The sums over the Fermi surface are at 300 K, without spin–orbit coupling. The plasma frequency is Drude's, unscreened. All electrons are taken to have one mean free path λ, which isn't calculated. Correlations that make electrons heavier are left out."], "structure": {"cell": {"a": 7.427, "c": 4.444}, "sites": [["Ca", "3f", 0.4143, 0, 0], ["Zn", "1a", 0, 0, 0], ["In", "3g", 0.7512, 0, 0.5], ["Ge", "2d", "1/3", "2/3", 0.5]], "relaxed_in": "r²SCAN", "starting_structure": "a calculated one from the Alexandria database"}, "values": {"plasma_frequency_eV": 3.34, "rms_fermi_velocity_1e5_m_per_s": 5.61, "resistivity_times_mean_free_path_1e-16_ohm_m2": 27.1, "lowest_plasma_frequency_eV": 3.31, "highest_plasma_frequency_eV": 3.4, "resistivity_times_mean_free_path_along_best_axis_1e-16_ohm_m2": 26.1, "resistivity_times_mean_free_path_along_worst_axis_1e-16_ohm_m2": 27.5}, "ground_state": {"method": "r²SCAN", "program": "dft", "energy_above_hull_meV_per_atom": 36, "magnetic_order": "none"}, "notes_on_the_results": {"notes": ["The plasma frequency is 3.31 eV in the ab plane and 3.40 along c, with a root mean square of 3.34. On their own k-mesh, these sums have 0.32 states per eV and atom at the Fermi level.", "The resistivity times λ is 27.5 × 10⁻¹⁶ Ω m² in the ab plane and 26.1 along c, with a harmonic mean of 27.1."]}, "run_times": {"this_property": ["r²SCAN single point with band energies, 2 runs (9 atoms, 243 k-points): 25 s (bands at 48 k-points) and 37 s (bands at 96 k-points) on 4 vCPUs (AMD EPYC).", "r²SCAN single point with band energies (9 atoms, 243 k-points, bands at 320 k-points): 29 s on 16 vCPUs (AMD EPYC).", "BoltzTraP2, band interpolation and Boltzmann transport, 2 runs (9 atoms, 6 bands): 8 s (48 irreducible k-points) and 8 s (96 irreducible k-points) on 4 vCPUs (Intel Xeon).", "Together these used 13 vCPU-minutes."]}}